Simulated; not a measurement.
{"series": "Selective deposition: a molecule's loss from a layer of EtOH [ethanol] on amorphous MoO₃ with 4.1 OH per nm² (a model of molybdenum's native oxide), by each co-reactant", "what_changes": "the co-reactant", "about": "These values are gathered from the members' own records, and the series may have further members that aren't given here. A pair of members is compared in the methods that have both. The methods disagree on it if two put it in opposite orders, each by more than any stated margin, and it's otherwise too close to tell if one is within that margin. Signs are counted likewise. A percentage is null where the mean size is within the margin. Agreement between methods doesn't show that they're right.", "quantities": [{"quantity": "the energy of the fastest reaction's top, from the reactants, in eV", "methods_and_checks": ["Each member is the first loss from one small, full layer, of a molecule from its better-held half (or of the nearest pairs, for a disulfide). A molecule's going back as it came is left out of the losses by heat. Which sorts were searched depends on what lies near those molecules, such as a proton of the face's, so a difference between members may be their packings' doing. A lower path, or another reaction altogether, may exist. Plane-wave PAW DFT on slabs in the DFT code. Learned potentials proposed the structures, r²SCAN+rVV10 converged them, and any other method is a single point on those. Energies have no zero-point terms. The fastest of the searched reactions is taken for each member, by transition-state theory at 250 °C and 10 Pa, so its sort can change along the series. No rate can exceed the gas's collisions with a site. A star marks what is bound to the surface, and an amorphous face is one small patch, whose sites may not be typical. A product can fall back until its by-product leaves, or until a further step uses it up, which is assumed to take a second. An H atom that splits off an arriving molecule on a metal is assumed not to return. This method's transition states missed our check against measurements: r²SCAN+rVV10 put 18 of 19, mostly of small molecules on silicon and metals, lower against the gas than experiments do, and was off by 0.38 eV on average (76% of their mean size, or 3.7 decades in a rate at 250 °C), and rev-vdW-DF2 by 0.30 eV (59%). A second check judged r²SCAN+rVV10's mean errors by pass marks that we fixed beforehand. Its measurements are mostly of small molecules, and its desorptions mostly of weakly bound ones, near 200 K. The 55 free-energy barriers to desorption from metals were 22% off, mostly too high, which passes, but is no better than guessing one value for all (rev-vdW-DF2 was 30% off, mostly too low, and misses). Without Au and Ag r²SCAN+rVV10's error is 32%, which would miss. The 31 on bare oxides and graphite were 18% off, which passes (rev-vdW-DF2 was 29% off, and misses). The 20 prefactors of desorption were 1.5 decades off, mostly too high, which only just passes, but is no better than guessing one value for all. The 16 free-energy barriers to a first reaction on metals were 26% off, mostly too low, which misses (rev-vdW-DF2 was 26% off, mostly too low, and misses). The 14 free-energy barriers to a layer's decomposition on metals were 51% off, mostly too high, which misses, and is no better than guessing one value for all (rev-vdW-DF2 was 50% off, and misses). The worst was four times too high, in a perfect layer that left its fragments no free site, and 3 more layers gave no value. The 10 chances that a precursor reacts at a collision were 4.2 decades off, too high in 8, which misses, and is no better than guessing one value for all (rev-vdW-DF2 was 4.0 decades off, too high in 8, and misses). About half of those references are our estimates from the dose that saturates a face, whereas the calculation is for its best site. The 12 chances that H₂ or CH₄ reacts at a collision with a metal were 1.6 decades off, too high in 12, which passes (rev-vdW-DF2 was 1.0 decades off, too high in 10, and passes). The 43 full layers' densities were 27% off, which misses. On metals the outcome was right for 42 of 43 molecules that react on heating, and 18 of 27 that leave whole, which misses. Another 5 of its slowest cases hadn't ended. No rate was checked for a precursor of Mo, Ru or Hf, on a native oxide, or for any precursor on a layer. These are calculated steps on ideal slabs, and no forecast of whether or where a film grows, even where the methods agree. A rule that we built on such steps called 22 of 50 published cases of selective deposition rightly (44%), where always saying “no selectivity” gets 25."], "members": [{"member": "H₂ [hydrogen]", "note": "C₂H₅O* + H₂ → EtOH + H*. In r²SCAN+rVV10 its products lie 0.37 eV above that top, which can matter more to its rate. D3's coefficients for Mo switch near these structures, by a step of about 0.17 eV for each such atom, so HSE06-D3(BJ)'s values are less sure. The layer is crowded, in that its weakest molecule gains 0.3 eV less than a lone one in r²SCAN+rVV10. Any one molecule's loss can relieve that, so a fast loss may only thin the layer.", "r²SCAN+rVV10": 1.4, "rev-vdW-DF2": 1.42, "optB88-vdW": 1.45, "HSE06-D3(BJ)": 1.52, "ωB97M-V": 1.58}, {"member": "H₂O [water]", "note": "C₂H₅O* + H₂O → EtOH + OH*. D3's coefficients for Mo switch near these structures, by a step of about 0.17 eV for each such atom, so HSE06-D3(BJ)'s values are less sure. The layer is crowded, in that its weakest molecule gains 0.3 eV less than a lone one in r²SCAN+rVV10. Any one molecule's loss can relieve that, so a fast loss may only thin the layer.", "r²SCAN+rVV10": 0.25, "rev-vdW-DF2": 0.33, "optB88-vdW": 0.28, "HSE06-D3(BJ)": 0.27, "ωB97M-V": 0.43}], "agreement": {"margin": 0.03, "all methods": {"on_each_member's_sign": {"agree": 2, "disagree": 0}, "on_each_pair's_order": {"agree": 1, "disagree": 0}}, "rev-vdW-DF2 against r²SCAN+rVV10": {"on_each_member's_sign": {"agree": 2, "disagree": 0}, "on_each_pair's_order": {"agree": 1, "disagree": 0}, "mean_difference": 0.05, "mean_absolute_difference_as_percent_of_the_mean_size": 6.1, "mean_absolute_difference_in_changes_between_members_as_percent_of_their_mean_size": 5.2}, "optB88-vdW against r²SCAN+rVV10": {"on_each_member's_sign": {"agree": 2, "disagree": 0}, "on_each_pair's_order": {"agree": 1, "disagree": 0}, "mean_difference": 0.04, "mean_absolute_difference_as_percent_of_the_mean_size": 4.8, "mean_absolute_difference_in_changes_between_members_as_percent_of_their_mean_size": 1.7}, "HSE06-D3(BJ) against r²SCAN+rVV10": {"on_each_member's_sign": {"agree": 2, "disagree": 0}, "on_each_pair's_order": {"agree": 1, "disagree": 0}, "mean_difference": 0.07, "mean_absolute_difference_as_percent_of_the_mean_size": 8.5, "mean_absolute_difference_in_changes_between_members_as_percent_of_their_mean_size": 8.7}, "ωB97M-V against r²SCAN+rVV10": {"on_each_member's_sign": {"agree": 2, "disagree": 0}, "on_each_pair's_order": {"agree": 1, "disagree": 0}, "mean_difference": 0.18, "mean_absolute_difference_as_percent_of_the_mean_size": 21.8, "mean_absolute_difference_in_changes_between_members_as_percent_of_their_mean_size": 0.0}}}, {"quantity": "the fastest reaction's barrier from the bound molecule, in eV", "methods_and_checks": ["Each member is the first loss from one small, full layer, of a molecule from its better-held half (or of the nearest pairs, for a disulfide). A molecule's going back as it came is left out of the losses by heat. Which sorts were searched depends on what lies near those molecules, such as a proton of the face's, so a difference between members may be their packings' doing. A lower path, or another reaction altogether, may exist. Plane-wave PAW DFT on slabs in the DFT code. Learned potentials proposed the structures, r²SCAN+rVV10 converged them, and any other method is a single point on those. Energies have no zero-point terms. The fastest of the searched reactions is taken for each member, by transition-state theory at 250 °C and 10 Pa, so its sort can change along the series. No rate can exceed the gas's collisions with a site. A star marks what is bound to the surface, and an amorphous face is one small patch, whose sites may not be typical. A product can fall back until its by-product leaves, or until a further step uses it up, which is assumed to take a second. An H atom that splits off an arriving molecule on a metal is assumed not to return. This method's transition states missed our check against measurements: r²SCAN+rVV10 put 18 of 19, mostly of small molecules on silicon and metals, lower against the gas than experiments do, and was off by 0.38 eV on average (76% of their mean size, or 3.7 decades in a rate at 250 °C), and rev-vdW-DF2 by 0.30 eV (59%). A second check judged r²SCAN+rVV10's mean errors by pass marks that we fixed beforehand. Its measurements are mostly of small molecules, and its desorptions mostly of weakly bound ones, near 200 K. The 55 free-energy barriers to desorption from metals were 22% off, mostly too high, which passes, but is no better than guessing one value for all (rev-vdW-DF2 was 30% off, mostly too low, and misses). Without Au and Ag r²SCAN+rVV10's error is 32%, which would miss. The 31 on bare oxides and graphite were 18% off, which passes (rev-vdW-DF2 was 29% off, and misses). The 20 prefactors of desorption were 1.5 decades off, mostly too high, which only just passes, but is no better than guessing one value for all. The 16 free-energy barriers to a first reaction on metals were 26% off, mostly too low, which misses (rev-vdW-DF2 was 26% off, mostly too low, and misses). The 14 free-energy barriers to a layer's decomposition on metals were 51% off, mostly too high, which misses, and is no better than guessing one value for all (rev-vdW-DF2 was 50% off, and misses). The worst was four times too high, in a perfect layer that left its fragments no free site, and 3 more layers gave no value. The 10 chances that a precursor reacts at a collision were 4.2 decades off, too high in 8, which misses, and is no better than guessing one value for all (rev-vdW-DF2 was 4.0 decades off, too high in 8, and misses). About half of those references are our estimates from the dose that saturates a face, whereas the calculation is for its best site. The 12 chances that H₂ or CH₄ reacts at a collision with a metal were 1.6 decades off, too high in 12, which passes (rev-vdW-DF2 was 1.0 decades off, too high in 10, and passes). The 43 full layers' densities were 27% off, which misses. On metals the outcome was right for 42 of 43 molecules that react on heating, and 18 of 27 that leave whole, which misses. Another 5 of its slowest cases hadn't ended. No rate was checked for a precursor of Mo, Ru or Hf, on a native oxide, or for any precursor on a layer. These are calculated steps on ideal slabs, and no forecast of whether or where a film grows, even where the methods agree. A rule that we built on such steps called 22 of 50 published cases of selective deposition rightly (44%), where always saying “no selectivity” gets 25."], "members": [{"member": "H₂ [hydrogen]", "note": "C₂H₅O* + H₂ → EtOH + H*. In r²SCAN+rVV10 its products lie 0.37 eV above that top, which can matter more to its rate. D3's coefficients for Mo switch near these structures, by a step of about 0.17 eV for each such atom, so HSE06-D3(BJ)'s values are less sure. The layer is crowded, in that its weakest molecule gains 0.3 eV less than a lone one in r²SCAN+rVV10. Any one molecule's loss can relieve that, so a fast loss may only thin the layer.", "r²SCAN+rVV10": 1.55, "rev-vdW-DF2": 1.54, "optB88-vdW": 1.62, "HSE06-D3(BJ)": 1.67, "ωB97M-V": 1.77}, {"member": "H₂O [water]", "note": "C₂H₅O* + H₂O → EtOH + OH*. D3's coefficients for Mo switch near these structures, by a step of about 0.17 eV for each such atom, so HSE06-D3(BJ)'s values are less sure. The layer is crowded, in that its weakest molecule gains 0.3 eV less than a lone one in r²SCAN+rVV10. Any one molecule's loss can relieve that, so a fast loss may only thin the layer.", "r²SCAN+rVV10": 0.76, "rev-vdW-DF2": 0.68, "optB88-vdW": 0.71, "HSE06-D3(BJ)": 0.33, "ωB97M-V": 0.83}], "agreement": {"margin": 0.03, "all methods": {"on_each_member's_sign": {"agree": 2, "disagree": 0}, "on_each_pair's_order": {"agree": 1, "disagree": 0}}, "rev-vdW-DF2 against r²SCAN+rVV10": {"on_each_member's_sign": {"agree": 2, "disagree": 0}, "on_each_pair's_order": {"agree": 1, "disagree": 0}, "mean_difference": -0.045, "mean_absolute_difference_as_percent_of_the_mean_size": 3.9, "mean_absolute_difference_in_changes_between_members_as_percent_of_their_mean_size": 8.9}, "optB88-vdW against r²SCAN+rVV10": {"on_each_member's_sign": {"agree": 2, "disagree": 0}, "on_each_pair's_order": {"agree": 1, "disagree": 0}, "mean_difference": 0.01, "mean_absolute_difference_as_percent_of_the_mean_size": 5.2, "mean_absolute_difference_in_changes_between_members_as_percent_of_their_mean_size": 15.2}, "HSE06-D3(BJ) against r²SCAN+rVV10": {"on_each_member's_sign": {"agree": 2, "disagree": 0}, "on_each_pair's_order": {"agree": 1, "disagree": 0}, "mean_difference": -0.155, "mean_absolute_difference_as_percent_of_the_mean_size": 23.8, "mean_absolute_difference_in_changes_between_members_as_percent_of_their_mean_size": 69.6}, "ωB97M-V against r²SCAN+rVV10": {"on_each_member's_sign": {"agree": 2, "disagree": 0}, "on_each_pair's_order": {"agree": 1, "disagree": 0}, "mean_difference": 0.145, "mean_absolute_difference_as_percent_of_the_mean_size": 12.6, "mean_absolute_difference_in_changes_between_members_as_percent_of_their_mean_size": 19.0}}}, {"quantity": "the fastest reaction's effective free-energy barrier G at 250 °C and 10 Pa, in eV, such that its rate for a site is (kT/h) exp(−G/kT)", "methods_and_checks": ["Each member is the first loss from one small, full layer, of a molecule from its better-held half (or of the nearest pairs, for a disulfide). A molecule's going back as it came is left out of the losses by heat. Which sorts were searched depends on what lies near those molecules, such as a proton of the face's, so a difference between members may be their packings' doing. A lower path, or another reaction altogether, may exist. Plane-wave PAW DFT on slabs in the DFT code. Learned potentials proposed the structures, r²SCAN+rVV10 converged them, and any other method is a single point on those. Energies have no zero-point terms. The fastest of the searched reactions is taken for each member, by transition-state theory at 250 °C and 10 Pa, so its sort can change along the series. No rate can exceed the gas's collisions with a site. A star marks what is bound to the surface, and an amorphous face is one small patch, whose sites may not be typical. A product can fall back until its by-product leaves, or until a further step uses it up, which is assumed to take a second. An H atom that splits off an arriving molecule on a metal is assumed not to return. This method's transition states missed our check against measurements: r²SCAN+rVV10 put 18 of 19, mostly of small molecules on silicon and metals, lower against the gas than experiments do, and was off by 0.38 eV on average (76% of their mean size, or 3.7 decades in a rate at 250 °C), and rev-vdW-DF2 by 0.30 eV (59%). A second check judged r²SCAN+rVV10's mean errors by pass marks that we fixed beforehand. Its measurements are mostly of small molecules, and its desorptions mostly of weakly bound ones, near 200 K. The 55 free-energy barriers to desorption from metals were 22% off, mostly too high, which passes, but is no better than guessing one value for all (rev-vdW-DF2 was 30% off, mostly too low, and misses). Without Au and Ag r²SCAN+rVV10's error is 32%, which would miss. The 31 on bare oxides and graphite were 18% off, which passes (rev-vdW-DF2 was 29% off, and misses). The 20 prefactors of desorption were 1.5 decades off, mostly too high, which only just passes, but is no better than guessing one value for all. The 16 free-energy barriers to a first reaction on metals were 26% off, mostly too low, which misses (rev-vdW-DF2 was 26% off, mostly too low, and misses). The 14 free-energy barriers to a layer's decomposition on metals were 51% off, mostly too high, which misses, and is no better than guessing one value for all (rev-vdW-DF2 was 50% off, and misses). The worst was four times too high, in a perfect layer that left its fragments no free site, and 3 more layers gave no value. The 10 chances that a precursor reacts at a collision were 4.2 decades off, too high in 8, which misses, and is no better than guessing one value for all (rev-vdW-DF2 was 4.0 decades off, too high in 8, and misses). About half of those references are our estimates from the dose that saturates a face, whereas the calculation is for its best site. The 12 chances that H₂ or CH₄ reacts at a collision with a metal were 1.6 decades off, too high in 12, which passes (rev-vdW-DF2 was 1.0 decades off, too high in 10, and passes). The 43 full layers' densities were 27% off, which misses. On metals the outcome was right for 42 of 43 molecules that react on heating, and 18 of 27 that leave whole, which misses. Another 5 of its slowest cases hadn't ended. No rate was checked for a precursor of Mo, Ru or Hf, on a native oxide, or for any precursor on a layer. These are calculated steps on ideal slabs, and no forecast of whether or where a film grows, even where the methods agree. A rule that we built on such steps called 22 of 50 published cases of selective deposition rightly (44%), where always saying “no selectivity” gets 25."], "members": [{"member": "H₂ [hydrogen]", "note": "C₂H₅O* + H₂ → EtOH + H*. In r²SCAN+rVV10 its products lie 0.37 eV above that top, which can matter more to its rate. In r²SCAN+rVV10 that rate is 10^-11.9 s⁻¹. D3's coefficients for Mo switch near these structures, by a step of about 0.17 eV for each such atom, so HSE06-D3(BJ)'s values are less sure. The layer is crowded, in that its weakest molecule gains 0.3 eV less than a lone one in r²SCAN+rVV10. Any one molecule's loss can relieve that, so a fast loss may only thin the layer.", "r²SCAN+rVV10": 2.59, "rev-vdW-DF2": 2.61, "optB88-vdW": 2.64, "HSE06-D3(BJ)": 2.71, "ωB97M-V": 2.77}, {"member": "H₂O [water]", "note": "C₂H₅O* + H₂O → EtOH + OH*. In r²SCAN+rVV10 that rate is 10^-2.0 s⁻¹. D3's coefficients for Mo switch near these structures, by a step of about 0.17 eV for each such atom, so HSE06-D3(BJ)'s values are less sure. The layer is crowded, in that its weakest molecule gains 0.3 eV less than a lone one in r²SCAN+rVV10. Any one molecule's loss can relieve that, so a fast loss may only thin the layer.", "r²SCAN+rVV10": 1.56, "rev-vdW-DF2": 1.63, "optB88-vdW": 1.59, "HSE06-D3(BJ)": 1.57, "ωB97M-V": 1.73}], "agreement": {"margin": 0.05, "all methods": {"on_each_member's_sign": {"agree": 2, "disagree": 0}, "on_each_pair's_order": {"agree": 1, "disagree": 0}}, "rev-vdW-DF2 against r²SCAN+rVV10": {"on_each_member's_sign": {"agree": 2, "disagree": 0}, "on_each_pair's_order": {"agree": 1, "disagree": 0}, "mean_difference": 0.045, "mean_absolute_difference_as_percent_of_the_mean_size": 2.2, "mean_absolute_difference_in_changes_between_members_as_percent_of_their_mean_size": 4.9}, "optB88-vdW against r²SCAN+rVV10": {"on_each_member's_sign": {"agree": 2, "disagree": 0}, "on_each_pair's_order": {"agree": 1, "disagree": 0}, "mean_difference": 0.04, "mean_absolute_difference_as_percent_of_the_mean_size": 1.9, "mean_absolute_difference_in_changes_between_members_as_percent_of_their_mean_size": 1.9}, "HSE06-D3(BJ) against r²SCAN+rVV10": {"on_each_member's_sign": {"agree": 2, "disagree": 0}, "on_each_pair's_order": {"agree": 1, "disagree": 0}, "mean_difference": 0.065, "mean_absolute_difference_as_percent_of_the_mean_size": 3.1, "mean_absolute_difference_in_changes_between_members_as_percent_of_their_mean_size": 10.7}, "ωB97M-V against r²SCAN+rVV10": {"on_each_member's_sign": {"agree": 2, "disagree": 0}, "on_each_pair's_order": {"agree": 1, "disagree": 0}, "mean_difference": 0.175, "mean_absolute_difference_as_percent_of_the_mean_size": 8.4, "mean_absolute_difference_in_changes_between_members_as_percent_of_their_mean_size": 1.0}}}]}